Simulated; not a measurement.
{"formula": "Ca3Ag2Sn2P4", "space_group": "P-3m1", "property": "relaxed structure and formation energy", "method": {"name": "r²SCAN+rVV10", "program": "dft", "known_error": "On layered crystals in our tests, it missed measured formation enthalpies by 0.08 eV per atom and volumes by 1.9% on average. Its competing phases and elements may have used any of our builds. Put on one zero, their energies agreed within 0.13 meV per atom in nine of ten, but about one magnetic run in fifty ended in another state."}, "notes": ["A learned potential took the relaxation's first steps, and DFT finished it. No distortion of lower symmetry was looked for, except any that an order of spins or orbitals brings, so the crystal may be unstable against one.", "The values with spin–orbit coupling rest on a further run, with no atom moved. All the others leave it out.", "The hull is built from a list of measured and predicted phases of these elements, in the same method. Most of those were relaxed by a learned potential and then loosely by DFT, which in a few left the potential's cell as it was.", "In our tests the cohesive energies of 22 transition metals missed by 0.4 eV per atom on average, and a compound carries its elements' errors in proportion.", "The states at the Fermi level are averaged over about 0.1 eV.", "A label such as Ca1 counts that element's sites, in the structure's order.", "Our list of phases has no other structure of this formula, so none was compared."], "values": {"formation_energy_eV_per_atom": -0.692, "energy_above_hull_meV_per_atom": 67, "cohesive_energy_eV_per_atom": 3.79, "band_gap_eV": 0.0, "states_at_fermi_level_per_eV_per_atom": 0.11, "unenhanced_sommerfeld_coefficient_mJ_per_K2_per_mol_of_atoms": 0.25, "density_g_per_cm3": 4.49, "volume_Å3_per_atom": 23.42, "magnetic_order": "none", "formation_energy_with_spin_orbit_eV_per_atom": -0.69, "band_gap_with_spin_orbit_eV": 0.0, "states_at_fermi_level_with_spin_orbit_per_eV_per_atom": 0.1, "dimensions_of_bonding": 2, "is_polar": false, "nearest_neighbours_Å": {"Ag–P": 2.42, "Sn–P": 2.77, "Ca–P": 2.97}, "neighbours": {"Ca1": "6 P at 3.10 Å and 6 Ag at 3.13 Å [CaP₆ octahedron, angles 85 to 95°]", "Ca2": "6 P (3 at 2.97 and 3 at 3.13 Å) and 3 Ag at 3.10 Å [CaP₆ octahedron, angles 84 to 93°]", "Ag": "3 P at 2.42 Å and 6 Ca (3 at 3.10 and 3 at 3.13 Å) [AgP₃ trigonal plane]", "Sn": "3 P at 2.77 Å [SnP₃ trigonal pyramid]", "P1": "3 Sn at 2.77 Å and 3 Ca at 2.97 Å", "P2": "3 Ag at 2.42 Å and 6 Ca (3 at 3.10 and 3 at 3.13 Å)"}, "shortest_distances_of_other_pairs_Å": {"Sn–Sn": 3.83, "Ca–Sn": 3.9, "Ca–Ca": 3.93}, "lowest_mixture_of_other_formulas": [{"formula": "CaAgP", "space_group": "P-62m", "share_of_atoms": 0.545, "formation_energy_eV_per_atom": -0.882, "structure_is_from": "the Materials Project"}, {"formula": "CaSn2P2", "space_group": "R-3m", "share_of_atoms": 0.455, "formation_energy_eV_per_atom": -0.613, "structure_is_from": "Alexandria"}], "energy_above_that_mixture_meV_per_atom": 67}, "structure": {"cell": {"a": 4.188, "c": 16.961}, "sites": [["Ca", "1a", 0, 0, 0], ["Ca", "2c", 0, 0, 0.2317], ["Ag", "2d", "1/3", "2/3", 0.1171], ["Sn", "2d", "1/3", "2/3", 0.5876], ["P", "2d", "1/3", "2/3", 0.3331], ["P", "2d", "1/3", "2/3", 0.8855]], "relaxed_in": "r²SCAN+rVV10", "before_relaxation": {"source": "a calculated one, made by putting other elements into a structure from the Materials Project or the Crystallography Open Database and relaxing it with the learned potential PET-OMat", "space_group": "P-3m1", "cell": {"a": 4.232, "c": 17.238}, "sites": [["Ca", "1a", 0, 0, 0], ["Ca", "2c", 0, 0, 0.2322], ["Ag", "2d", "1/3", "2/3", 0.1175], ["Sn", "2d", "1/3", "2/3", 0.5894], ["P", "2d", "1/3", "2/3", 0.3313], ["P", "2d", "1/3", "2/3", 0.8857]]}}, "notes_on_the_results": {"notes": ["Through its 6 P, Ca1 shares faces with 2 Ca, edges with 6 Ca and 6 Ag, and corners with 12 Ca (Ca–P–Ca 134°) and 6 Ag. Through its 6 P, Ca2 shares a face with 1 Ca, edges with 6 Ca, 3 Ag and 3 Sn, and corners with 6 Ca (Ca–P–Ca 134°), 3 Ag and 3 Sn. Through its 3 P, Ag shares edges with 6 Ca, and corners with 6 Ca and 6 Ag (Ag–P–Ag 120°). Through its 3 P, Sn shares edges with 3 Ca, and corners with 3 Ca and 6 Sn (Sn–P–Sn 98°).", "The strongest bonds, judged by their lengths, form layers, and the shortest contact between those is Sn–Sn at 3.83 Å.", "The formation energy is relative to fcc Ca, fcc Ag, grey Sn and black P (measured enthalpies usually start from red P or else from white P, which lies higher).", "No moments survive from a start with parallel spins.", "It has no gap, as the valence and conduction bands overlap, by at least 0.37 eV.", "With spin–orbit coupling it has no gap, as the valence and conduction bands overlap by at least 0.32 eV. Without it there is none, as they overlap by at least 0.37 eV. The two overlaps come from different k-points, so a change in them needn't all be the coupling's."]}, "run_times": {"relaxation_and_ground_state": ["The learned potential PET-MAD, first guess at the structure, which DFT may not use (11 atoms): 13 s on 4 vCPUs (AMD EPYC).", "r²SCAN+rVV10 single point, 3 runs (11 atoms): from 7 s (225 k-points, light settings) to 15 s (36 k-points, spin-polarised) on 4 vCPUs, summing to 32 s.", "r²SCAN+rVV10 relaxation, 2 runs (11 atoms): 21 s (441 k-points, 2 steps) and 29 s (225 k-points, 8 steps) on 4 vCPUs (Intel Xeon 6975P-C).", "r²SCAN+rVV10 single point with band energies, 3 runs (11 atoms, 225 k-points): from 9 s (bands at 25 k-points) to 45 s (bands at 308 k-points) on 4 vCPUs (AMD EPYC), summing to 72 s.", "r²SCAN+rVV10 single point with density of states (11 atoms, 98 k-points, 784-point k-mesh for the density of states): 20 s on 4 vCPUs (Intel Xeon Platinum 8488C).", "r²SCAN+rVV10+SOC single point with density of states (11 atoms, 98 k-points, 784-point k-mesh for the density of states): 4 s on one H100 GPU.", "r²SCAN+rVV10+SOC single point with band energies (11 atoms, 98 k-points, bands at 10 k-points): 47 s on 4 vCPUs (Intel Xeon Platinum 8488C).", "Together these used 16 vCPU-minutes and 4 s of an H100."]}}